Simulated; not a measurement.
{"formula": "Mg2FeRh3", "space_group": "P4/mmm", "property": "orbital make-up of the electronic states", "method": {"name": "r²SCAN, with Löwdin's projections of the states", "program": "our DFT code", "known_error": "In our tests on 61 crystals, our DFT code and VASP agreed within 0.05 eV on a centre and 1 point on a share nine times in ten, but another choice of orbitals often changes a share by 10 to 60% of itself, and typically moves a centre by 0.1 eV, or by 0.3 for an early metal's d and 0.7 for a metal's p."}, "notes": ["Our DFT code projects the states on free atoms' orbitals, made orthogonal by Löwdin's method, and our own script averages over energy, so counts and shares are approximate.", "A shell's centre is the mean energy of the middle 80% of its filled states, over all its element's atoms, and its marks are the means around their 10% and 90% points. Its count includes its share of the bonds, so a formally empty shell has one too.", "Energies are from the Fermi level, and states are counted down to −12 eV. A shell may have gaps between its marks, so its centre is a mean and needn't be a level. Weight in a distant band can pull a mark far out, and the centre too.", "Densities of states are of both spins, and are converged to about 5%, except beside narrow peaks and in dips. Those at the Fermi level are averaged over about 0.1 eV, so beside a steep edge they take in its tail.", "The remaining notes are on the crystal's structure and ground state.", "r²SCAN puts the magnetic metals Cr, Fe and Co too low in energy beside many of their compounds, so one that has been made can seem unstable, most of all where that element is among its competing phases.", "r²SCAN can give a metal moments that are too large, or that the real one lacks, and can choose the wrong order."], "caution": "Some of these results are doubtful; see the notes after them.", "structure": {"cell": {"a": 3.056, "c": 9.166}, "sites": [["Mg", "2g", 0, 0, 0.3322], ["Fe", "1a", 0, 0, 0], ["Rh", "1d", 0.5, 0.5, 0.5], ["Rh", "2h", 0.5, 0.5, 0.1548]], "relaxed_in": "r²SCAN", "starting_structure": "a calculated one from the Alexandria database"}, "values": {"filled_shells": {"Fe 3d": {"electrons_per_atom": 6.4, "centre_eV": -3.75, "lower_mark_eV": -5.3, "upper_mark_eV": -1.3}, "Rh 4d": {"electrons_per_atom": 8.7, "centre_eV": -2.18, "lower_mark_eV": -4.1, "upper_mark_eV": -0.8}}, "states_at_the_fermi_level_per_eV_per_atom": 0.29, "mean_states_per_eV_per_atom_in_ranges_from_the_fermi_level": {"−1.5 to 0 eV": 1.17, "−0.3 to 0 eV": 0.33, "0 to 0.3 eV": 0.31, "0 to 1.5 eV": 0.49}, "shares_at_the_fermi_level_percent": {"Rh 4d": 52, "Fe 3d": 8, "the rest": 41}, "states_at_the_fermi_level_per_eV_per_atom_of_its_element": {"Fe 3d": 0.13, "Rh 4d": 0.3}}, "ground_state": {"method": "r²SCAN", "program": "our DFT code", "energy_above_hull_meV_per_atom": 1, "magnetic_order": "antiferromagnetic"}, "notes_on_the_results": {"notes": ["Within 1.5 eV of the Fermi level the density of states, per eV and atom and averaged over about 0.1 eV, is highest (1.84) at −0.95 eV. Within 1.5 eV of the Fermi level it is lowest (0.29) at the Fermi level.", "The rest of the states lies in shells that aren't named, such as most elements' outer s, or in no orbital, as between the atoms. At the Fermi level it is so large that the named shells are a poor description. Most metals' empty p shells aren't projected on, so their neighbours' counts and shares take in part of that weight."]}, "run_times": {"this_property": ["Our DFT code, r²SCAN single point with density of states (12 atoms, 432 k-points, 1,764-point k-mesh for the density of states, spin-polarised): 91 s on 16 vCPUs (Intel Xeon)."]}}